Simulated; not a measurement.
{"formula": "Fe10O11F9", "space_group": "Pm", "property": "magnetic ground state among collinear orders", "method": {"name": "r²SCAN+U (U = 2.5 eV on Fe)", "program": "dft", "known_error": "On oxides and halides with a U in our tests, it told rightly whether a magnet has a net moment or is an antiferromagnet in 158 of 184, missed measured ordered moments by 0.3 μB on average, and gave an order to 10 of 11 that really have none. Its competing phases and elements may have used any of our builds. Put on one zero, their energies agreed within 0.13 meV per atom in nine of ten, but about one magnetic run in fifty ended in another state."}, "notes": ["The moments are spins alone, and a site's is that within a sphere whose radius is about 0.4 of its atom's shortest bond.", "A label such as Fe1 counts that element's sites, in the structure's order.", "In our tests on oxides, the gap in r²SCAN with a U missed measured ones by 0.5 eV on average, and was about as often too wide as too narrow."], "caution": "Some of these results are doubtful; see the notes after them.", "values": {"magnetic_order": "ferrimagnetic", "kind_of_order_is_decided_in_this_method": false, "net_moment_μB_per_formula_unit": 1.0, "magnetisation_T": 0.036, "site_moments_μB": {"Fe1": 3.85, "Fe2": -3.4, "Fe3": -3.87, "Fe4": -3.85, "Fe5": 3.91, "Fe6": 3.85, "O1": -0.1, "O2": 0.14, "O3": 0.12, "O4": -0.05, "O5": -0.07, "F1": -0.04, "F2": 0.06, "F3": 0.03, "F4": -0.04, "F5": 0.08, "F6": 0.06}, "list_of_orders": [{"order": "spins opposed in half of the Fe2–Fe4 pairs at 2.92 Å, none of the Fe5–Fe6 pairs at 3.01 Å, all of the Fe3–Fe6 pairs at 3.35 Å, half of the Fe2–Fe5 pairs at 3.58 Å, half at 3.63 Å, all of the Fe3–Fe6 pairs at 3.80 Å and half of the Fe2–Fe6 pairs at 5.51 Å", "energy_meV_per_magnetic_atom": -179}, {"order": "the ground state's order (spins opposed in none of the Fe2–Fe4 pairs at 2.92 Å, none of the Fe5–Fe6 pairs at 3.01 Å, all of the Fe3–Fe6 pairs at 3.35 Å, all of the Fe2–Fe5 pairs at 3.58 Å, all at 3.63 Å, all of the Fe3–Fe6 pairs at 3.80 Å and all of the Fe2–Fe6 pairs at 5.51 Å)", "energy_meV_per_magnetic_atom": -179}, {"order": "spins opposed in all of the Fe2–Fe4 pairs at 2.92 Å, none of the Fe5–Fe6 pairs at 3.01 Å, all of the Fe3–Fe6 pairs at 3.35 Å, none of the Fe2–Fe5 pairs at 3.58 Å, none at 3.63 Å, all of the Fe3–Fe6 pairs at 3.80 Å and none of the Fe2–Fe6 pairs at 5.51 Å", "energy_meV_per_magnetic_atom": -175}, {"order": "parallel spins", "energy_meV_per_magnetic_atom": 0}]}, "structure": {"cell": {"a": 4.651, "b": 15.074, "c": 4.684, "beta": 92.37}, "sites": [["Fe", "1a", 0, 0, 0], ["Fe", "1b", 0.4528, 0.5, 0.4897], ["Fe", "2c", 0.4142, 0.1022, 0.5062], ["Fe", "2c", 0.4113, 0.3081, 0.5136], ["Fe", "2c", 0.9514, 0.3964, 0.9842], ["Fe", "2c", 1.0004, 0.1995, 0.0018], ["O", "1a", 0.2644, 0, 0.3104], ["O", "2c", 0.1441, 0.302, 0.8062], ["O", "2c", 0.1566, 0.1004, 0.8069], ["O", "2c", 0.2495, 0.4083, 0.2996], ["O", "2c", 0.2632, 0.204, 0.3128], ["O", "2c", 0.6421, 0.4072, 0.6842], ["F", "1a", 0.6586, 0, 0.7065], ["F", "1b", 0.1429, 0.5, 0.7999], ["F", "1b", 0.7532, 0.5, 0.1791], ["F", "2c", 0.655, 0.202, 0.7091], ["F", "2c", 0.7516, 0.3006, 0.1968], ["F", "2c", 0.7611, 0.1009, 0.2018]], "relaxed_in": "r²SCAN+U (U = 2.5 eV on Fe)", "starting_structure": "a calculated one from the Materials Project"}, "ground_state": {"method": "r²SCAN+U", "program": "dft", "energy_above_hull_meV_per_atom": 34}, "notes_on_the_results": {"notes": ["By their coarse meshes of k-points, the list's energies can be several meV off.", "The magnetic order is undecided, since the lowest states are too close to rank with confidence. One of them has opposed spins and no net moment, and the values are for another. Spins are parallel out to 3.12 Å, and opposed in all of the Fe3–Fe6 pairs at 3.33 Å and in all of the Fe1–Fe3 pairs at 3.37 Å.", "This is the lowest state found from 87 collinear starts. The list's distances and energies, per Fe, are from rougher runs with fewer k-points, on the structure relaxed from parallel spins. With the two compared states relaxed and with the full k-points, this state lies 193 meV per Fe below parallel spins. The order that is lowest in the list ends 0.4 meV per Fe above this one. The gap depends on the order: in r²SCAN+U and on the same k-points, another state, with opposed spins and no net moment, has a gap that is 0.18 eV wider. The list leaves out further states, from −172 up.", "The electrons with a U may settle in several states, and this is the lowest that a search found in this cell."]}}